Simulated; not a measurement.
{"formula": "Mg2Pd5Te", "space_group": "Pbam", "property": "optical response and colour of a metal", "method": {"name": "r²SCAN", "program": "dft", "known_error": "In our tests on 21 metals, its reflectance near 633 nm missed the measured one by 4 percentage points in the median, but by 19 to 28 in copper, TiN and AuAl₂, and in an earlier test by 38 in VN."}, "notes": ["The spectrum is that of independent particles, without local fields or spin–orbit coupling. The free electrons' damping isn't calculated, but taken as 0.1 eV. The transitions between bands are smeared by 0.1 eV, and their lifetimes, which would smooth peaks and dips, are left out.", "A reflectance is a flat surface's at normal incidence, and the colour is that of its mirror reflection in daylight. They and ε are means over polarisations. The film is free-standing and has that mean ε, and the sunlight is AM1.5G. The sphere is far smaller than the wavelength, and a value for a range is a mean over photon energy.", "The lowest plasmon is taken as the first energy at which ε₁ rises through zero with an ε₂ under 2, or under 5 if that zero is sharp."], "structure": {"cell": {"a": 5.631, "b": 11.002, "c": 4.186}, "sites": [["Mg", "4g", 0.1789, 0.1435, 0], ["Pd", "2b", 0, 0, 0.5], ["Pd", "4g", 0.208, 0.386, 0], ["Pd", "4h", 0.0625, 0.746, 0.5], ["Te", "2d", 0, 0.5, 0.5]], "relaxed_in": "r²SCAN", "starting_structure": "a calculated one from the Alexandria database"}, "values": {"unscreened_plasma_energy_of_free_electrons_eV": 3.88, "least_unscreened_plasma_energy_over_polarisations_eV": 3.76, "polarisation_of_plasmon_and_onset": "none, as they are those of the mean ε", "lowest_plasmon_eV": null, "interband_onset_eV": null, "reflectance_percent": {"450 nm": 53, "550 nm": 60, "633 nm": 60, "650 nm": 60}, "permittivity_at_633_nm": {"ε1": -5.5, "ε2": 21}, "interband_ε2": {"0.5 eV": 68, "0.75 eV": 37, "1 eV": 29, "1.25 eV": 23, "1.5 eV": 24, "2 eV": 20, "3 eV": 9.5, "5 eV": 5.4}, "plasmonic_quality_−ε1/ε2_at_633_nm": 0.26, "colour_CIELAB": {"L*": 81, "a*": -2, "b*": 5, "C*": 6}, "sunlight_absorbed_by_an_opaque_piece_percent": 39, "daylight_through_a_10_nm_film_percent": 25, "width_of_hyperbolic_range_eV": 0.0, "absorption_of_a_small_sphere_in_water_um2_per_um3": {"400 to 700 nm": 20, "700 to 1350 nm": 5.8}, "mean_interband_ε2_from_800_to_2500_nm": 32}, "ground_state": {"method": "r²SCAN", "program": "dft", "energy_above_hull_meV_per_atom": 16, "magnetic_order": "none"}, "notes_on_the_results": {"notes": ["The free electrons' plasma energy is 3.88 eV (3.9 along a, 3.8 along b and 3.9 along c). The mean ε₁ first rises through zero at 5.86 eV, but with an ε₂ of 4.8 that is too damped to count as a plasmon. With such a loss a zero counts only if its width is under a fifth of its energy, and this one's width is more than that energy. The mean ε has no plasmon up to 24 eV.", "The mean ε₂ of the transitions between bands is already over 1 at 0.3 eV, the lowest energy that is looked at, so no onset is given.", "At 633 nm, depending on the polarisation, it reflects 63% along a, 62% along b and 54% along c, a contrast of 8 points by the unrounded values.", "The absorption of a small sphere of it in water has no strong, clear peak between 0.5 and 5 eV, but rises to 80 μm² per μm³ by 5 eV. The sphere's plasmon needs ε₁ near −3.5 and a small ε₂.", "From 6.79 eV to 8 eV, the highest that is looked at, ε₁ is negative for one polarisation and positive for another, and that is the widest of several such stretches. But to count as hyperbolic it has to be larger in size than ε₂ in both, and no such range is 0.05 eV wide. Within that stretch it comes nearest at 7.35 eV, where ε is −0.45 + 3.4i along a, −0.22 + 3.8i along b and 0.46 + 3.5i along c."]}, "run_times": {"this_property": ["r²SCAN single point with independent-particle optics (16 atoms, 240 k-points, 120-point k-mesh for the optics, 256 bands, k·p interpolation between the k-points): 3.4 min on 4 vCPUs (AMD EPYC)."]}}